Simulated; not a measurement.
{"formula": "CdZn2PBr3", "space_group": "Pm", "property": "relaxed structure and formation energy", "method": {"name": "r²SCAN+rVV10", "program": "dft"}, "notes": ["A learned potential took the relaxation's first steps, and DFT finished it. No distortion of lower symmetry was looked for, except any that an order of spins or orbitals brings, so the crystal may be unstable against one.", "The hull is built from a list of measured and predicted phases of these elements, in the same method. Most of those were relaxed by a learned potential and then loosely by DFT, which in a few left the potential's cell as it was.", "A label such as Zn1 counts that element's sites, in the structure's order.", "Our list of phases has no other structure of this formula, so none was compared.", "The gap in r²SCAN+rVV10 is typically 20 to 30% too narrow, by our tests."], "structure": {"cell": {"a": 6.806, "b": 4.045, "c": 6.862, "beta": 90.08}, "sites": [["Cd", "1a", 0, 0, 0], ["Zn", "1a", 0.4774, 0, 0.7283], ["Zn", "1b", 0.4468, 0.5, 0.1641], ["P", "1a", 0.3593, 0, 0.0375], ["Br", "1a", 0.8251, 0, 0.6577], ["Br", "1b", 0.3486, 0.5, 0.5333], ["Br", "1b", 0.8245, 0.5, 0.2015]], "relaxed_in": "r²SCAN+rVV10", "before_relaxation": {"source": "a calculated one, made by putting other elements into a structure from the Materials Project or the Crystallography Open Database and relaxing it with the learned potential PET-OMat", "space_group": "Pm", "cell": {"a": 7.007, "b": 4.111, "c": 7.056, "beta": 90.31}, "sites": [["Cd", "1a", 0, 0, 0], ["Zn", "1a", 0.4751, 0, 0.7301], ["Zn", "1b", 0.443, 0.5, 0.1562], ["P", "1a", 0.3544, 0, 0.0331], ["Br", "1a", 0.8183, 0, 0.6667], ["Br", "1b", 0.3595, 0.5, 0.529], ["Br", "1b", 0.8184, 0.5, 0.1922]]}}, "values": {"formation_energy_eV_per_atom": -0.738, "energy_above_hull_meV_per_atom": 24, "cohesive_energy_eV_per_atom": 2.55, "band_gap_eV": 2.04, "gap_is_direct": true, "least_direct_gap_eV": 2.04, "density_g_per_cm3": 4.52, "volume_Å3_per_atom": 26.99, "magnetic_order": "none", "dimensions_of_bonding": 3, "is_polar": true, "nearest_neighbours_Å": {"Zn–P": 2.27, "Zn–Br": 2.42, "Cd–P": 2.46}, "neighbours": {"Cd": "1 P at 2.46 Å and 3 Br (1 at 2.63 and 2 at 2.73 Å) [CdPBr₃ tetrahedron, angles 96 to 123°]", "Zn1": "1 P at 2.27 Å and 3 Br (1 at 2.42 and 2 at 2.58 Å) [ZnPBr₃ tetrahedron, angles 103 to 122°]", "Zn2": "2 P at 2.28 Å (125° apart) and 2 Br at 2.58 and 2.62 Å [ZnP₂Br₂ tetrahedron, angles 99 to 125°]", "P": "3 Zn (1 at 2.27 and 2 at 2.28 Å) and 1 Cd at 2.46 Å", "Br1": "1 Zn at 2.42 Å and 1 Cd at 2.63 Å (Zn–Br–Cd 105°)", "Br2": "3 Zn (2 at 2.58 and 1 at 2.62 Å)", "Br3": "1 Zn at 2.58 Å and 2 Cd at 2.73 Å"}, "shortest_distances_of_other_pairs_Å": {"Zn–Zn": 3.62, "Cd–Zn": 3.75}, "lowest_mixture_of_other_formulas": [{"formula": "CdBr2", "space_group": "P6_3mc", "share_of_atoms": 0.429, "formation_energy_eV_per_atom": -1.048, "structure_is_from": "the Materials Project"}, {"formula": "Zn3PBr3", "space_group": "Pm", "share_of_atoms": 0.333, "formation_energy_eV_per_atom": -0.755, "structure_is_from": "the Materials Project"}, {"formula": "Zn3P2", "space_group": "P4_2/nmc", "share_of_atoms": 0.238, "formation_energy_eV_per_atom": -0.256, "structure_is_from": "the Materials Project"}], "energy_above_that_mixture_meV_per_atom": 24}, "notes_on_the_results": {"notes": ["Through its 1 P and 3 Br, Cd shares corners with 2 Cd (Cd–Br–Cd 96°) and 6 Zn. Through its 1 P and 3 Br, Zn1 shares corners with 2 Cd and 6 Zn (Zn–P/Br–Zn 103 to 114°). Through its 2 P and 2 Br, Zn2 shares corners with 4 Cd and 6 Zn (Zn–P/Br–Zn 105 to 125°).", "The formation energy is relative to hcp Cd, hcp Zn, black P (measured enthalpies usually start from red P or else from white P, which lies higher) and solid Br₂.", "No moments survive from a start with parallel spins.", "The band gap is direct, at Γ."], "on_the_method": {"known_error": "On compounds with a large volume per atom in our tests, it missed measured formation enthalpies by 0.06 eV per atom and volumes by 1.7% on average. Its competing phases and elements may have used any of our builds. Put on one zero, their energies agreed within 0.13 meV per atom in nine of ten, but about one magnetic run in fifty ended in another state."}}, "run_times": {"relaxation_and_ground_state": ["The learned potential PET-MAD, first guess at the structure, which DFT may not use (7 atoms): 14 s on 4 vCPUs (Intel Xeon).", "r²SCAN+rVV10 single point, 2 runs (7 atoms): 24 s (48 k-points, spin-polarised) and 38 s (192 k-points) on 4 vCPUs (Intel Xeon).", "r²SCAN+rVV10 relaxation (7 atoms, 48 k-points, 7 steps): 15 s on 4 vCPUs (AMD EPYC).", "r²SCAN+rVV10 single point with band energies, 2 runs (7 atoms, 48 k-points): 13 s (bands at 104 k-points) and 16 s (bands at 17 k-points) on 4 vCPUs.", "Together these used 8.0 vCPU-minutes."]}}